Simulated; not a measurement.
{"formula": "ScNiIn", "space_group": "P-62m", "property": "optical response and colour of a metal", "method": {"name": "r²SCAN", "program": "dft", "known_error": "In our tests on 21 metals, its reflectance near 633 nm missed the measured one by 4 percentage points in the median, but by 19 to 28 in copper, TiN and AuAl₂, and in an earlier test by 38 in VN."}, "notes": ["The spectrum is that of independent particles, without local fields or spin–orbit coupling. The free electrons' damping isn't calculated, but taken as 0.1 eV. The transitions between bands are smeared by 0.1 eV, and their lifetimes, which would smooth peaks and dips, are left out.", "A reflectance is a flat surface's at normal incidence, and the colour is that of its mirror reflection in daylight. They and ε are means over polarisations. The film is free-standing and has that mean ε, and the sunlight is AM1.5G. The sphere is far smaller than the wavelength, and a value for a range is a mean over photon energy. The dip is the lowest clear local minimum from 390 to 750 nm, and its place is only rough.", "The lowest plasmon is taken as the first energy at which ε₁ rises through zero with an ε₂ under 2, or under 5 if that zero is sharp. The strongest peak of energy loss can lie far higher. Over 8 eV ε₁ often grazes zero, so the plasmon can be many eV wide, and another zero could have counted. Its energy hasn't been tested against measurement."], "structure": {"cell": {"a": 7.323, "c": 3.418}, "sites": [["Sc", "3f", 0.4033, 0, 0], ["Ni", "1a", 0, 0, 0], ["Ni", "2d", "1/3", "2/3", 0.5], ["In", "3g", 0.7331, 0, 0.5]], "relaxed_in": "r²SCAN", "starting_structure": "a calculated one from the Alexandria database"}, "values": {"unscreened_plasma_energy_of_free_electrons_eV": 3.76, "least_unscreened_plasma_energy_over_polarisations_eV": 2.95, "polarisation_of_plasmon_and_onset": "along c", "lowest_plasmon_eV": 13.13, "interband_onset_eV": null, "reflectance_percent": {"450 nm": 51, "550 nm": 54, "633 nm": 56, "650 nm": 55}, "permittivity_at_633_nm": {"ε1": 0.63, "ε2": 27}, "dip_in_reflectance": {"wavelength_nm": 700, "reflectance_percent": 52}, "interband_ε2": {"0.5 eV": 33, "0.75 eV": 33, "1 eV": 31, "1.25 eV": 24, "1.5 eV": 24, "2 eV": 25, "3 eV": 14, "5 eV": 5.9}, "colour_CIELAB": {"L*": 79, "a*": 1, "b*": 4, "C*": 4}, "sunlight_absorbed_by_an_opaque_piece_percent": 44, "daylight_through_a_10_nm_film_percent": 23, "width_of_hyperbolic_range_eV": 0.0, "absorption_of_a_small_sphere_in_water_um2_per_um3": {"400 to 700 nm": 15, "700 to 1350 nm": 5.5}, "mean_interband_ε2_from_800_to_2500_nm": 29}, "ground_state": {"method": "r²SCAN", "program": "dft", "energy_above_hull_meV_per_atom": 14, "magnetic_order": "none"}, "notes_on_the_results": {"notes": ["The free electrons' plasma energy is 3.76 eV (3.0 across c and 5.0 along c). The plasmon is given for light polarised along c, where the crystal conducts best. That polarisation's ε₁ first rises through zero at 1.67 eV, but with an ε₂ of 17 that is too damped to count as a plasmon. The lowest zero that is sharp, or has little loss, is the plasmon at 13.13 eV.", "Up to 8 eV, the mean ε₂ of the transitions between bands has a local peak of 6.8 at 6.0 eV. For light polarised along c, the ε₂ of the transitions between bands is already over 1 at 0.3 eV, the lowest energy that is looked at, so no onset is given. A clear window, in which it stays under 1 just above the plasmon, is looked for only where the plasmon lies under 5 eV.", "At 633 nm, by axis, ε is −0.16 + 33i across c and 2.2 + 14i along c. Depending on the polarisation, it reflects 62% across c and 46% along c, a contrast of 16 points.", "The absorption of a small sphere of it in water has no strong, clear peak between 0.5 and 5 eV, but rises to 89 μm² per μm³ by 5 eV. The sphere's plasmon needs ε₁ near −3.5 and a small ε₂.", "From 0.42 eV to 1.67 eV, ε₁ is negative for one polarisation and positive for another, and that is the widest of several such stretches. But to count as hyperbolic it has to be larger in size than ε₂ in both, and no such range is 0.05 eV wide. Within that stretch it comes nearest at 1.24 eV, where ε is 7.3 + 27i across c and −6.7 + 19i along c.", "The remaining notes are on the crystal's structure and ground state.", "Another structure of this formula, one from Alexandria in space group Pmma, lies 14 meV per atom below the crystal."]}, "run_times": {"this_property": ["r²SCAN single point with independent-particle optics (9 atoms, 468 k-points, 144 bands, k·p interpolation between the k-points): 98 s on 4 vCPUs (AMD EPYC)."]}}